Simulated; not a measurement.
{"material": "amorphous Hf₇₁Zr₁₁Lu₁₀Al₈ oxide", "nominal_atomic_percent": {"Al": 2.75, "Hf": 24.4, "Lu": 3.44, "O": 65.64, "Zr": 3.78}, "how_its_cells_were_made": "The learned potential PET-MAD-S 1.6 cooled 6 melts of about 99 atoms (starting temperature 4100 to 4500 K) at 90 to 99 K/ps, with its pressure corrected to DFT's, to 45% of their starting temperature, and then to 300 K in a few ps. VASP, in r²SCAN+rVV10 without spin, then relaxed each glass's atoms and volume at 0 K. Springs kept the hot anions from pairing. So fast a quench leaves more disorder than a real glass has, and the composition may really crystallise or unmix.", "cells": 6, "density": {"method": "The volume that VASP's r²SCAN+rVV10 gave after the learned potential's quench.", "known_error": "It was 4% from the measured density (root mean square) in 45 oxide glasses and dense films.", "g_per_cm3": 8.48}, "thermal_conductivity": {"method": "Calculated by the harmonic theory of Allen and Feldman, in r²SCAN+rVV10 without spin, by our plane-wave PAW DFT code. That relaxed each cell's atoms again at its volume, to 0.003 eV/Å, and found its force constants by perturbation theory, at 500 eV and Γ. They were interpolated to 4×4×4 wavevectors, with the long-ranged forces of the Born charges. A mode's diffusivity sums its couplings to the others by the heat flux, and we gave that sum's delta function a Gaussian's standard deviation of 1.1 to 1.2 meV, which is four spacings of the lower half of the modes. The modes have Bose–Einstein statistics, and the structure is frozen at every temperature. Anharmonicity, the long free paths of sound waves, any electrons' heat and a film's interfaces are left out.", "known_error": "It usually reads low, and it failed its check on films. For about 55 bulk oxide glasses at room temperature, it gave a median 0.8 of the measured value, and 0.65 to 1.1 for eight in ten. About a quarter of those were measured as diffusivities, which we multiplied by our own heat capacities. For 19 oxide and nitride films the median was 0.8 too, but that range was 0.5 to 1.6, and it predicted the changes between one laboratory's films no better than assuming none. In–Zn and In–Ga–Zn oxides read 0.45 to 0.75, and no oxide of Hf or Zr could be checked. Other temperatures are nearly unchecked, and the cold values can be much lower still, as Si₃N₄'s was at 100 K.", "numerical_tests": "In tests on three to fourteen oxide cells each, other k-points, a higher cutoff or HSE06 moved the value at 300 K by under 2%. Twice the atoms moved Al₂O₃'s by 2%, and SiO₂'s by −1 ± 8%. VASP's force constants, with our own sum, agreed within 3% in two cells.", "cautions": ["Some of these results are doubtful; see the notes after them."], "at_300_k_w_per_m_k": 0.816, "its_standard_error_over_the_cells": 0.008, "by_cell_at_300_k_w_per_m_k": {"1": 0.814, "2": 0.786, "3": 0.838, "4": 0.832, "5": 0.822, "6": 0.805}, "thermal_diffusivity_at_300_k_mm2_per_s": 0.328, "by_temperature_w_per_m_k": {"100 K": 0.4, "150 K": 0.552, "200 K": 0.669, "250 K": 0.754, "300 K": 0.816, "400 K": 0.894, "500 K": 0.937, "600 K": 0.963}, "notes_on_the_results": {"cautions": ["In cell 4, some interpolated modes away from Γ are imaginary, and are left out."]}}, "minimum_thermal_conductivity": {"method": "Cahill and Pohl's formula, for comparison, with the speeds of sound from Voigt's averages of VASP's r²SCAN+rVV10 elastic constants. For those a learned potential proposed how the ions follow a strain.", "known_error": "For about 75 oxides and nitrides, the value at 300 K was a median 1.0 times the measured one, and 0.7 to 1.6 for eight in ten. Such cells' Young's moduli average about a fifth under the measured ones, so the speeds are probably a tenth low.", "longitudinal_and_transverse_speeds_km_per_s": [4.75, 2.5], "at_300_k_w_per_m_k": 0.91, "at_high_temperature_w_per_m_k": 1.0}, "thermodynamics": {"method": "Our harmonic sums over the same r²SCAN+rVV10 modes of our DFT code, at constant volume.", "known_error": "They weren't checked against measurements. They leave out anharmonicity, expansion, the glass transition and the configurational entropy.", "heat_capacity_j_per_g_k": {"100 K": 0.124, "150 K": 0.184, "200 K": 0.232, "250 K": 0.267, "300 K": 0.294, "400 K": 0.327, "500 K": 0.346, "600 K": 0.358}, "vibrational_entropy_at_300_k_j_per_k_and_mole_of_atoms": 20.3, "zero_point_energy_mev_per_atom": 68.0}, "vibrations": {"method": "Our sums over the same harmonic r²SCAN+rVV10 modes and Allen–Feldman diffusivities of our DFT code, with the cells pooled. A participation ratio is 1 where all atoms share a mode's energy equally.", "known_error": "They weren't checked against measurements. In four cells of various glasses, VASP's wavenumbers agreed within about 5 cm⁻¹ (root mean square). So small a cell describes the lowest band poorly, and overstates a localised mode's participation ratio.", "columns": ["per cent of the modes", "their mean diffusivity in mm²/s", "per cent of the conductivity at 300 K", "their mean participation ratio at Γ", "per cent of the infrared intensity at Γ, by the Born charges of every cell"], "by_wavenumber_per_cm": {"0 to 50": [2.0, 0.759, 6.1, 0.18, 0.1], "50 to 100": [8.2, 0.453, 14.8, 0.23, 0.6], "100 to 150": [10.1, 0.382, 15.1, 0.26, 1.5], "150 to 200": [8.8, 0.323, 10.8, 0.32, 2.9], "200 to 250": [8.1, 0.256, 7.6, 0.36, 6.9], "250 to 300": [7.0, 0.264, 6.4, 0.35, 9.5], "300 to 350": [6.8, 0.292, 6.5, 0.35, 14.5], "350 to 400": [6.9, 0.302, 6.5, 0.34, 13.8], "400 to 450": [7.0, 0.309, 6.3, 0.33, 12.0], "450 to 500": [6.8, 0.293, 5.3, 0.31, 9.8], "500 to 550": [6.2, 0.274, 4.2, 0.29, 8.2], "550 to 600": [5.4, 0.273, 3.3, 0.28, 6.9], "600 to 650": [4.1, 0.286, 2.4, 0.27, 4.7], "650 to 700": [3.6, 0.283, 1.8, 0.28, 2.6], "700 to 750": [3.5, 0.27, 1.5, 0.24, 2.3], "750 to 800": [3.0, 0.199, 0.9, 0.18, 2.0], "800 to 850": [1.8, 0.113, 0.3, 0.11, 1.0], "850 to 900": [0.4, 0.076, 0.0, 0.04, 0.5], "900 to 950": [0.2, 0.019, 0.0, 0.02, 0.2]}}, "dielectric_response": {"method": "Perturbation theory in r²SCAN+rVV10 by our DFT code, on a shifted 2×2×2 mesh, with the ions' part from the harmonic modes at Γ. One soft mode can dominate that part in a cell, so these are medians over every cell.", "known_error": "These weren't themselves checked against measurements. In 356 oxide cells both constants were a median 2% above those of a method in VASP, whose static constant erred by about 25% against measured oxides. That one was 1.6 to 1.8 times too high for five of nine films with much La or Zr, and only 0.4 to 0.6 of the four highest measured constants, those of Nb₂O₅, SrTa₂O₆, LaLuO₃ and a bismuth borate.", "electronic_dielectric_constant": 4.21, "static_dielectric_constant": 18.7, "mean_born_charges_e": {"Al": 2.93, "Hf": 4.96, "Lu": 3.83, "O": -2.45, "Zr": 5.03}}, "run_times": ["r²SCAN+rVV10 relaxation, perturbation theory with a field and Allen–Feldman sums in our DFT code, 6 runs (96 to 102 atoms): 791 to 1,090 s each on 16 vCPUs (AMD EPYC)."]}